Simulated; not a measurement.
{"formula": "Ca4CoO6", "space_group": "R-3c", "property": "shifts of the vibrations at Γ with pressure", "method": {"name": "harmonic modes at Γ, from force constants by displacements in r²SCAN+U, in cells with 2% less and more volume, with the shape and atoms relaxed, in the same magnetic order", "program": "The DFT code, with our own scripts for the modes and their slopes", "known_error": "We haven't tested a magnet's slopes against measurement, but in 14 insulators without moments, half of 62 measured slopes, all under 10 cm⁻¹ per GPa, were met within 0.4."}, "notes": ["A Grüneisen parameter is −d ln ν/d ln V, and a slope is that times the frequency over the bulk modulus, both at zero pressure and 0 K.", "In our tests, two codes' Grüneisen parameters differed by up to 0.15 for lines above 170 cm⁻¹, and mostly by up to 0.4 for those from 90 to 150, and none under 90 was compared. For a line near 90 cm⁻¹ that pressure softens fast, they were −5.9 and −4.4.", "Polar modes are taken at their transverse frequencies.", "The magnetic order lowers the symmetry, and so splits some lines. Their means are given.", "The remaining notes are on the crystal's structure and ground state.", "In our tests on oxides, the gap in r²SCAN with a U missed measured ones by 0.5 eV on average, and was about as often too wide as too narrow.", "r²SCAN+U can choose the wrong magnetic order, or give one to a crystal that really has none."], "structure": {"cell": {"a": 9.114, "c": 11.065}, "sites": [["Ca", "6a", 0, 0, 0.25], ["Ca", "18e", 0.369, 0, 0.25], ["Co", "6b", 0, 0, 0], ["O", "36f", 0.0293, 0.1846, 0.4003]], "relaxed_in": "r²SCAN+U (U = 2.3 eV on Co)", "starting_structure": "a calculated one from the Alexandria database"}, "values": {"highest_mode_slope_cm-1_per_GPa": 5.5, "highest_mode_gruneisen_parameter": 1.16, "least_gruneisen_parameter_of_modes_from_50_cm-1": 0.92, "modes": [{"frequency_cm-1": 117, "symmetry": "Eg", "allowed_in": "Raman", "gruneisen_parameter": 1.0, "slope_cm-1_per_GPa": 0.9, "kinetic_energy_and_motion": "Ca 73%, O 27%"}, {"frequency_cm-1": 160, "symmetry": "A1g", "allowed_in": "Raman", "gruneisen_parameter": 2.8, "slope_cm-1_per_GPa": 3.6, "kinetic_energy_and_motion": "Ca 99%"}, {"frequency_cm-1": 160, "symmetry": "Eu", "allowed_in": "infrared", "gruneisen_parameter": 2.9, "slope_cm-1_per_GPa": 3.8, "kinetic_energy_and_motion": "Ca 83%"}, {"frequency_cm-1": 171, "symmetry": "A2g", "allowed_in": "neither Raman nor infrared", "gruneisen_parameter": 2.49, "slope_cm-1_per_GPa": 3.4, "kinetic_energy_and_motion": "Ca 75%, O 25%"}, {"frequency_cm-1": 174, "symmetry": "Eg", "allowed_in": "Raman", "gruneisen_parameter": 2.82, "slope_cm-1_per_GPa": 4.0, "kinetic_energy_and_motion": "Ca 98%"}, {"frequency_cm-1": 188, "symmetry": "A2u", "allowed_in": "infrared", "gruneisen_parameter": 1.55, "slope_cm-1_per_GPa": 2.4, "kinetic_energy_and_motion": "Ca 72%, O 17%"}, {"frequency_cm-1": 195, "symmetry": "Eu", "allowed_in": "infrared", "gruneisen_parameter": 1.4, "slope_cm-1_per_GPa": 2.2, "kinetic_energy_and_motion": "Ca 49%, Co 27%, O 23%"}, {"frequency_cm-1": 204, "symmetry": "A2u", "allowed_in": "infrared", "gruneisen_parameter": 2.89, "slope_cm-1_per_GPa": 4.8, "kinetic_energy_and_motion": "Ca 82%"}, {"frequency_cm-1": 210, "symmetry": "Eu", "allowed_in": "infrared", "gruneisen_parameter": 1.99, "slope_cm-1_per_GPa": 3.4, "kinetic_energy_and_motion": "O 39%, Co 32%, Ca 29%; shifts CoO₆ groups"}, {"frequency_cm-1": 220, "symmetry": "A2g", "allowed_in": "neither Raman nor infrared", "gruneisen_parameter": 2.52, "slope_cm-1_per_GPa": 4.5, "kinetic_energy_and_motion": "O 76%, Ca 24%; turns CoO₆ groups"}, {"frequency_cm-1": 228, "symmetry": "A1u", "allowed_in": "neither Raman nor infrared", "gruneisen_parameter": 1.94, "slope_cm-1_per_GPa": 3.6, "kinetic_energy_and_motion": "Ca 87%"}, {"frequency_cm-1": 239, "symmetry": "Eg", "allowed_in": "Raman", "gruneisen_parameter": 2.33, "slope_cm-1_per_GPa": 4.5, "kinetic_energy_and_motion": "Ca 94%"}, {"frequency_cm-1": 242, "symmetry": "A1u", "allowed_in": "neither Raman nor infrared", "gruneisen_parameter": 1.68, "slope_cm-1_per_GPa": 3.3, "kinetic_energy_and_motion": "O 48%, Co 42%; shifts CoO₆ groups"}, {"frequency_cm-1": 244, "symmetry": "A1g", "allowed_in": "Raman", "gruneisen_parameter": 2.63, "slope_cm-1_per_GPa": 5.2, "kinetic_energy_and_motion": "O 99%; turns CoO₆ groups"}, {"frequency_cm-1": 253, "symmetry": "A2g", "allowed_in": "neither Raman nor infrared", "gruneisen_parameter": 1.34, "slope_cm-1_per_GPa": 2.7, "kinetic_energy_and_motion": "Ca 93%"}, {"frequency_cm-1": 257, "symmetry": "Eg", "allowed_in": "Raman", "gruneisen_parameter": 1.84, "slope_cm-1_per_GPa": 3.8, "kinetic_energy_and_motion": "Ca 86%"}, {"frequency_cm-1": 259, "symmetry": "Eu", "allowed_in": "infrared", "gruneisen_parameter": 1.92, "slope_cm-1_per_GPa": 4.0, "kinetic_energy_and_motion": "Ca 87%"}, {"frequency_cm-1": 273, "symmetry": "Eu", "allowed_in": "infrared", "gruneisen_parameter": 1.4, "slope_cm-1_per_GPa": 3.1, "kinetic_energy_and_motion": "Ca 78%, O 18%"}, {"frequency_cm-1": 289, "symmetry": "A2u", "allowed_in": "infrared", "gruneisen_parameter": 1.73, "slope_cm-1_per_GPa": 4.0, "kinetic_energy_and_motion": "O 83%, Ca 16%; bends CoO₆ groups"}, {"frequency_cm-1": 292, "symmetry": "Eg", "allowed_in": "Raman", "gruneisen_parameter": 1.82, "slope_cm-1_per_GPa": 4.3, "kinetic_energy_and_motion": "O 96%; turns CoO₆ groups"}, {"frequency_cm-1": 334, "symmetry": "A1u", "allowed_in": "neither Raman nor infrared", "gruneisen_parameter": 1.17, "slope_cm-1_per_GPa": 3.2, "kinetic_energy_and_motion": "O 89%; bends CoO₆ groups"}, {"frequency_cm-1": 337, "symmetry": "A2u", "allowed_in": "infrared", "gruneisen_parameter": 1.38, "slope_cm-1_per_GPa": 3.7, "kinetic_energy_and_motion": "Ca 53%, O 45%"}, {"frequency_cm-1": 340, "symmetry": "A2g", "allowed_in": "neither Raman nor infrared", "gruneisen_parameter": 1.21, "slope_cm-1_per_GPa": 3.3, "kinetic_energy_and_motion": "Ca 81%, O 19%"}, {"frequency_cm-1": 343, "symmetry": "Eg", "allowed_in": "Raman", "gruneisen_parameter": 1.46, "slope_cm-1_per_GPa": 4.0, "kinetic_energy_and_motion": "O 71%, Ca 29%; turns CoO₆ groups"}, {"frequency_cm-1": 385, "symmetry": "Eu", "allowed_in": "infrared", "gruneisen_parameter": 1.06, "slope_cm-1_per_GPa": 3.3, "kinetic_energy_and_motion": "O 73%, Co 23%; bends CoO₆ groups"}, {"frequency_cm-1": 388, "symmetry": "Eu", "allowed_in": "infrared", "gruneisen_parameter": 0.92, "slope_cm-1_per_GPa": 2.9, "kinetic_energy_and_motion": "O 74%, Co 21%; bends CoO₆ groups"}, {"frequency_cm-1": 410, "symmetry": "Eg", "allowed_in": "Raman", "gruneisen_parameter": 1.12, "slope_cm-1_per_GPa": 3.7, "kinetic_energy_and_motion": "O 96%; bends CoO₆ groups"}, {"frequency_cm-1": 410, "symmetry": "Eu", "allowed_in": "infrared", "gruneisen_parameter": 1.34, "slope_cm-1_per_GPa": 4.5, "kinetic_energy_and_motion": "O 97%; bends CoO₆ groups"}, {"frequency_cm-1": 419, "symmetry": "Eg", "allowed_in": "Raman", "gruneisen_parameter": 1.21, "slope_cm-1_per_GPa": 4.1, "kinetic_energy_and_motion": "O 98%; stretches Co–O antisymmetrically"}, {"frequency_cm-1": 445, "symmetry": "Eu", "allowed_in": "infrared", "gruneisen_parameter": 1.36, "slope_cm-1_per_GPa": 4.9, "kinetic_energy_and_motion": "O 86%; stretches Co–O antisymmetrically"}, {"frequency_cm-1": 454, "symmetry": "Eg", "allowed_in": "Raman", "gruneisen_parameter": 1.11, "slope_cm-1_per_GPa": 4.1, "kinetic_energy_and_motion": "O 98%; bends CoO₆ groups"}, {"frequency_cm-1": 469, "symmetry": "A2u", "allowed_in": "infrared", "gruneisen_parameter": 0.92, "slope_cm-1_per_GPa": 3.5, "kinetic_energy_and_motion": "O 65%, Co 31%; bends CoO₆ groups"}, {"frequency_cm-1": 478, "symmetry": "A2u", "allowed_in": "infrared", "gruneisen_parameter": 1.39, "slope_cm-1_per_GPa": 5.4, "kinetic_energy_and_motion": "O 49%, Co 28%, Ca 23%; stretches Co–O antisymmetrically"}, {"frequency_cm-1": 480, "symmetry": "Eu", "allowed_in": "infrared", "gruneisen_parameter": 1.09, "slope_cm-1_per_GPa": 4.2, "kinetic_energy_and_motion": "O 63%, Co 29%; bends CoO₆ groups"}, {"frequency_cm-1": 481, "symmetry": "A2g", "allowed_in": "neither Raman nor infrared", "gruneisen_parameter": 1.31, "slope_cm-1_per_GPa": 5.1, "kinetic_energy_and_motion": "O 77%, Ca 23%; bends CoO₆ groups"}, {"frequency_cm-1": 507, "symmetry": "Eg", "allowed_in": "Raman", "gruneisen_parameter": 1.11, "slope_cm-1_per_GPa": 4.5, "kinetic_energy_and_motion": "O 91%; stretches Co–O antisymmetrically"}, {"frequency_cm-1": 511, "symmetry": "A1g", "allowed_in": "Raman", "gruneisen_parameter": 1.01, "slope_cm-1_per_GPa": 4.2, "kinetic_energy_and_motion": "O 100%; bends CoO₆ groups"}, {"frequency_cm-1": 512, "symmetry": "A1u", "allowed_in": "neither Raman nor infrared", "gruneisen_parameter": 1.14, "slope_cm-1_per_GPa": 4.7, "kinetic_energy_and_motion": "O 63%, Co 36%; stretches Co–O antisymmetrically"}, {"frequency_cm-1": 542, "symmetry": "Eu", "allowed_in": "infrared", "gruneisen_parameter": 1.13, "slope_cm-1_per_GPa": 4.9, "kinetic_energy_and_motion": "O 74%, Co 23%; stretches Co–O antisymmetrically"}, {"frequency_cm-1": 544, "symmetry": "A1u", "allowed_in": "neither Raman nor infrared", "gruneisen_parameter": 0.97, "slope_cm-1_per_GPa": 4.2, "kinetic_energy_and_motion": "O 93%; bends CoO₆ groups"}, {"frequency_cm-1": 569, "symmetry": "A2g", "allowed_in": "neither Raman nor infrared", "gruneisen_parameter": 1.1, "slope_cm-1_per_GPa": 5.1, "kinetic_energy_and_motion": "O 97%; stretches Co–O symmetrically"}, {"frequency_cm-1": 585, "symmetry": "A1g", "allowed_in": "Raman", "gruneisen_parameter": 1.16, "slope_cm-1_per_GPa": 5.5, "kinetic_energy_and_motion": "O 100%; stretches Co–O symmetrically"}], "bulk_modulus_GPa": 124, "percent_change_of_axes_for_1_percent_of_volume": {"a": 0.36, "c": 0.28}}, "ground_state": {"method": "r²SCAN+U", "program": "dft", "energy_above_hull_meV_per_atom": 20, "magnetic_order": "antiferromagnetic"}, "notes_on_the_results": {"notes": ["A separate calculation of its harmonic spectrum, by frozen waves, found no imaginary mode at its own wavevectors."]}, "run_times": {"this_property": ["r²SCAN+U relaxation in a fixed cell, 7 runs (22 atoms, 128 k-points, spin-polarised): from 65 s (2 steps) to 2.6 min (4 steps) on 16 vCPUs (AMD EPYC), summing to 11 min.", "r²SCAN+U finite-difference Γ-point phonons with their ground state, 3 runs (22 atoms, 54 k-points, spin-polarised): 9.7 to 45 min each on 16 vCPUs, summing to 83 min.", "Together these used 25 vCPU-hours."]}}